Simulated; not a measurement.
{"formula": "YAlSe3", "space_group": "Pm", "property": "refractive index and optical absorption", "method": {"name": "r²SCAN+rVV10 by independent particles, moved to HSE06's gap, without excitons, local fields, phonons or spin–orbit coupling", "program": "dft", "known_error": "In our tests on 54 crystals with direct gaps over 1.2 eV, it missed the refractive index measured below the gap by 3% on average, while Abbe numbers were about a quarter too high, and absorption near the edge was often only half the measured."}, "notes": ["The onsets share the error of HSE06's gap. In our tests on 150 semiconductors to which it gave 1 to 4 eV, HSE06 missed the measured gap by 0.3 eV on average, and was up to about 1 eV too narrow in ionic ones.", "The remaining notes are on the crystal's structure and ground state.", "The gap in r²SCAN+rVV10 is typically 20 to 30% too narrow, by our tests."], "caution": "Some of these results are doubtful; see the notes after them.", "values": {"refractive_index_at_long_wavelengths": 2.39, "electronic_permittivity": 5.72, "refractive_index_at_589_nm": 2.57, "refractive_index_at_589_nm_by_polarisation": {"at 4° from a": 2.43, "along b": 2.56, "nearly perpendicular to the ab plane": 2.72}, "birefringence_at_long_wavelengths": 0.172, "birefringence_at_589_nm": 0.287, "abbe_number": null, "onset_of_direct_absorption_at_1_per_μm_eV": 2.49, "onset_above_band_gap_eV": 0.04, "onset_of_direct_absorption_at_10_per_μm_eV": 3.11, "direct_absorption_at_589_nm_per_μm": 0, "efficiency_of_an_ideal_solar_cell_0.5_μm_thick_by_direct_absorption_percent": 12.2}, "structure": {"cell": {"a": 7.271, "b": 3.862, "c": 10.435, "beta": 106.99}, "sites": [["Y", "1a", 0, 0, 0], ["Y", "1a", 0.2979, 0, 0.378], ["Al", "1b", 0.4366, 0.5, 0.0087], ["Al", "1b", 0.58, 0.5, 0.6494], ["Se", "1a", 0.4835, 0, 0.1542], ["Se", "1a", 0.7009, 0, 0.5586], ["Se", "1b", 0.0498, 0.5, 0.2097], ["Se", "1b", 0.136, 0.5, 0.8523], ["Se", "1b", 0.246, 0.5, 0.5571], ["Se", "1b", 0.6823, 0.5, 0.8941]], "relaxed_in": "r²SCAN+rVV10", "starting_structure": "a calculated one from the Alexandria database"}, "ground_state": {"method": "r²SCAN+rVV10", "program": "dft", "energy_above_hull_meV_per_atom": 65, "magnetic_order": "none"}, "notes_on_the_results": {"notes": ["Every transition is moved up by 0.45 eV, which makes the least direct gap 2.48 eV, as in HSE06. The band gap in HSE06 is 2.45 eV, and without phonons nothing is absorbed between the two.", "The transition across r²SCAN+rVV10's least direct gap, at Γ, is allowed: its Kane energy 2|p|²/m is 1.82 eV, as a mean over polarisations.", "Some polarisation reaches 1 per μm at 2.48 eV, and at 3.00 eV all of them do, a spread of 0.52 eV. The first polarisation lies at 4° from c and the last perpendicular to the bc plane, 88° apart.", "Up to 9 eV, the mean ε₂, smoothed by 0.1 eV, has a peak of 8.9 at 6.7 eV.", "The mean index rises by 0.2398 from 656 to 486 nm, for an Abbe number of 6.6, which doesn't count, since the crystal absorbs at or near those wavelengths.", "Sunlight (AM1.5G) offers 6.8 mA/cm² above the band gap of 2.45 eV, of which a film 500 nm thick on a mirror, with no reflection at its front, absorbs 6.1. With only the radiative loss of a perfect absorber with that gap, a film's efficiency would be 12.2%.", "Spin–orbit coupling, which is left out, narrows the band gap by 0.05 eV, and may move the onsets by as much.", "The remaining notes are on the crystal's structure and ground state.", "Another structure of this formula, one from Alexandria in space group Pm too but with its atoms arranged differently, lies 40 meV per atom below the crystal."]}, "run_times": {"this_property": ["HSE06 single point with band energies (10 atoms, 36 k-points, bands at 6 k-points): 33 s on 16 vCPUs (Intel Xeon).", "r²SCAN+rVV10 single point with independent-particle optics (10 atoms, 60 k-points, 30-point k-mesh for the optics, 123 bands, k·p interpolation between the k-points): 58 s on 4 vCPUs (Intel Xeon).", "r²SCAN+rVV10 single point with independent-particle optics (10 atoms, 60 k-points, 1 k-point for the optics, 29 empty bands): 42 s on 4 vCPUs (Intel Xeon).", "Together these used 15 vCPU-minutes."]}}